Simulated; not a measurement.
{"formula": "Au4Sb", "space_group": "Imma", "property": "Bader charges", "method": {"name": "r²SCAN, with Bader's analysis of the density", "program": "our DFT code", "known_error": "In our tests on over 100 crystals, our DFT code's and VASP's mean charges of an element differed by 0.01 e in the median, and by about 0.3 e at most, in perchlorates, where our DFT code's match a calculation with all the electrons."}, "notes": ["Sites are numbered by element in the order of the structure's list, and are given only where an element's atoms differ by 0.05 e or more.", "A Bader charge is not an oxidation state: in a salt it's usually smaller, and in an alloy it also counts how the atoms share the space.", "Our own script averages the atoms' charges, and gives any maximum of the density on a bond between two like atoms of a non-metal or metalloid to those atoms.", "Electrons between the atoms, as in an electride, count as an atom's unless the density has a maximum there.", "The values leave out spin–orbit coupling.", "The remaining notes are on the crystal's structure and ground state.", "Another structure of this formula, one from Alexandria in space group I4/m, lies 27 meV per atom below the crystal."], "structure": {"cell": {"a": 4.686, "b": 5.778, "c": 14.335}, "sites": [["Au", "4a", 0, 0, 0], ["Au", "4e", 0, 0.25, 0.3758], ["Au", "8h", 0, 0.0004, 0.8045], ["Sb", "4e", 0, 0.25, 0.5877]], "relaxed_in": "r²SCAN", "starting_structure": "a calculated one from the Alexandria database"}, "values": {"mean_charges_e": {"Au": -0.15, "Sb": 0.62}, "charges_of_unlike_sites_e": {"Au1": -0.21, "Au2": -0.16, "Au3": -0.12}, "mean_basin_volumes_Å3": {"Au": 19.2, "Sb": 20.1}}, "ground_state": {"method": "r²SCAN", "program": "our DFT code", "energy_above_hull_meV_per_atom": 136, "magnetic_order": "none"}, "run_times": {"this_property": ["Our DFT code, r²SCAN single point with Bader charges (10 atoms, 480 k-points): 1.9 min on 4 vCPUs (Intel Xeon)."]}}